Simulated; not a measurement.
{"formula": "Lu2ZrO5", "space_group": "Cmcm", "property": "relaxed structure and formation energy", "method": {"name": "r²SCAN", "program": "dft", "known_error": "On oxides and halides in our tests, it missed measured formation enthalpies by 0.07 eV per atom and volumes by 1% on average. Its competing phases and elements may have used any of our builds. Put on one zero, their energies agreed within 0.13 meV per atom in nine of ten, but about one magnetic run in fifty ended in another state."}, "notes": ["A learned potential took the relaxation's first steps, and DFT finished it. No distortion of lower symmetry was looked for, except any that an order of spins or orbitals brings, so the crystal may be unstable against one.", "The hull is built from a list of measured and predicted phases of these elements, in the same method. Most of those were relaxed by a learned potential and then loosely by DFT, which in a few left the potential's cell as it was.", "In our tests the cohesive energies of 22 transition metals missed by 0.4 eV per atom on average, and a compound carries its elements' errors in proportion.", "A label such as O1 counts that element's sites, in the structure's order.", "The formation energy is relative to hcp Lu (ferromagnetic in r²SCAN, unlike the real metal; the moments lower that metal by about 25 meV per Lu atom), ω-Zr (lower in r²SCAN than its usual form) and O₂ molecules.", "Our list of phases has no other structure of this formula, so none was compared.", "The gap in r²SCAN is typically 20 to 30% too narrow, by our tests."], "structure": {"cell": {"a": 4.059, "b": 10.937, "c": 10.772}, "sites": [["Lu", "8f", 0, 0.1397, 0.0641], ["Zr", "4c", 0, 0.8201, 0.25], ["O", "4c", 0, 0.2556, 0.25], ["O", "8f", 0, 0.0481, 0.6182], ["O", "8f", 0, 0.2948, 0.5828]], "relaxed_in": "r²SCAN", "before_relaxation": {"source": "a calculated one, made by putting other elements into a structure from the Materials Project or the Crystallography Open Database and relaxing it with the learned potential PET-OMat", "space_group": "Cmcm", "cell": {"a": 4.061, "b": 10.94, "c": 10.82}, "sites": [["Lu", "8f", 0, 0.14, 0.0633], ["Zr", "4c", 0, 0.8204, 0.25], ["O", "4c", 0, 0.2542, 0.25], ["O", "8f", 0, 0.0478, 0.6176], ["O", "8f", 0, 0.295, 0.5818]]}}, "values": {"formation_energy_eV_per_atom": -3.793, "energy_above_hull_meV_per_atom": 37, "cohesive_energy_eV_per_atom": 7.36, "band_gap_eV": 4.54, "gap_is_direct": false, "least_direct_gap_eV": 4.72, "density_g_per_cm3": 7.24, "volume_Å3_per_atom": 14.95, "magnetic_order": "none", "dimensions_of_bonding": 3, "is_polar": false, "nearest_neighbours_Å": {"Zr–O": 2.02, "Lu–O": 2.13}, "neighbours": {"Lu": "6 O at 2.13 to 2.37 Å", "Zr": "6 O (2 at 2.02, 2 at 2.15 and 2 at 2.20 Å)", "O1": "2 Zr at 2.15 Å (142° apart) and 2 Lu at 2.37 Å", "O2": "1 Zr at 2.02 Å and 2 Lu at 2.13 and 2.20 Å", "O3": "3 Lu (2 at 2.16 and 1 at 2.32 Å) and 1 Zr at 2.20 Å"}, "shortest_distances_of_other_pairs_Å": {"Lu–Lu": 3.35, "Lu–Zr": 3.41}, "lowest_mixture_of_other_formulas": [{"formula": "Lu4Zr3O12", "space_group": "P-1", "share_of_atoms": 0.792, "formation_energy_eV_per_atom": -3.823, "structure_is_from": "the Materials Project"}, {"formula": "Lu2O3", "space_group": "Ia-3", "share_of_atoms": 0.208, "formation_energy_eV_per_atom": -3.86, "structure_is_from": "the Materials Project"}], "energy_above_that_mixture_meV_per_atom": 37}, "notes_on_the_results": {"notes": ["Through its 6 O, Lu shares edges with 3 Lu and 3 Zr, and corners with 3 Lu (Lu–O–Lu 115 to 140°) and 1 Zr. Through its 6 O, Zr shares edges with 6 Lu, and corners with 2 Lu and 2 Zr (Zr–O–Zr 142°).", "No moments survive from a start with parallel spins.", "The band gap is indirect, from a point near k = (0.32, 0, 0) to Γ. The least direct gap lies at Γ. Here k is in the reciprocal axes of the conventional cell."]}, "run_times": {"relaxation_and_ground_state": ["The learned potential PET-MAD, first guess at the structure, which DFT may not use (16 atoms): 14 s on 4 vCPUs (AMD EPYC).", "r²SCAN single point, 2 runs (16 atoms): 13 s (48 k-points, spin-polarised) and 13 s (180 k-points) on 4 vCPUs (AMD EPYC).", "r²SCAN relaxation (16 atoms, 48 k-points, 7 steps): 16 s on 4 vCPUs (AMD EPYC).", "r²SCAN single point with band energies (16 atoms, 48 k-points, bands at 72 k-points): 8 s on 16 vCPUs (AMD EPYC).", "r²SCAN single point with band energies, 2 runs (16 atoms, 48 k-points): 8 s (bands at 11 k-points) and 9 s (bands at 10 k-points) on 4 vCPUs (AMD EPYC).", "Together these used 7.0 vCPU-minutes."]}}